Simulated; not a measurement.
{"formula": "Lu2CoAl3", "space_group": "P6_3/mmc", "property": "plasma frequency and Fermi velocity", "method": {"name": "r²SCAN", "program": "The DFT code and BoltzTraP2 26.3.1", "known_error": "In our tests on 28 metals, its plasma frequencies missed the measured ones by 13% in the median and were mostly too high, most of all in the magnets Fe and FeSn, at 1.7 and 2.6 times the measured."}, "notes": ["BoltzTraP2 interpolated the bands from 594 irreducible k-points. The sums over the Fermi surface are at 300 K, without spin–orbit coupling. The plasma frequency is Drude's, unscreened. All electrons are taken to have one mean free path λ, which isn't calculated. Correlations that make electrons heavier are left out.", "These are the figures of the magnetic order that is given, and can change much with that order.", "The remaining notes are on the crystal's structure and ground state.", "r²SCAN can give a metal moments that are too large, or that the real one lacks, and can choose the wrong order."], "caution": "The crystal's structure or ground state is in some doubt; see the notes after the results.", "values": {"plasma_frequency_eV": 2.4, "rms_fermi_velocity_1e5_m_per_s": 3.07, "resistivity_times_mean_free_path_1e-16_ohm_m2": 28.3, "lowest_plasma_frequency_eV": 2.36, "highest_plasma_frequency_eV": 2.43, "resistivity_times_mean_free_path_along_best_axis_1e-16_ohm_m2": 27.7, "resistivity_times_mean_free_path_along_worst_axis_1e-16_ohm_m2": 29.4}, "structure": {"cell": {"a": 5.376, "c": 8.494}, "sites": [["Lu", "4f", "1/3", "2/3", 0.0576], ["Co", "2a", 0, 0, 0], ["Al", "6h", 0.8361, 0.6722, 0.25]], "relaxed_in": "r²SCAN", "starting_structure": "a calculated one from the Materials Project"}, "ground_state": {"method": "r²SCAN", "program": "dft", "energy_above_hull_meV_per_atom": 0, "magnetic_order": "antiferromagnetic"}, "notes_on_the_results": {"notes": ["The plasma frequency is 2.43 eV in the ab plane and 2.36 along c, with a root mean square of 2.40. On their own k-mesh, these sums have 0.42 states per eV and atom at the Fermi level.", "The resistivity times λ is 27.7 × 10⁻¹⁶ Ω m² in the ab plane and 29.4 along c, with a harmonic mean of 28.3.", "The remaining notes are on the crystal's structure and ground state.", "Learned potentials relaxed some other structures of this formula and put them higher, and DFT didn't calculate them, so one may still be lower.", "A non-collinear magnetic order, of which none was calculated, is likely to be lower.", "In its magnetic order, a distortion strains the crystal by up to 0.2%, which is averaged out in the structure that is given."]}, "run_times": {"this_property": ["r²SCAN single point with band energies, 13 runs (24 atoms, 300 k-points, spin-polarised): from 79 s (bands at 118 k-points) to 2.5 min (bands at 160 k-points) on 16 vCPUs (AMD EPYC), summing to 22 min.", "BoltzTraP2, band interpolation and Boltzmann transport, 4 runs (24 atoms, 24 bands): from 3 s (40 irreducible k-points) to 6 s (594 irreducible k-points) on 4 vCPUs (Intel Xeon), summing to 16 s.", "Together these used 6.0 vCPU-hours."]}}